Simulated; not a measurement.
{"formula": "TiNi9In2", "space_group": "P4/mmm", "property": "plasma frequency and Fermi velocity", "method": {"name": "r²SCAN", "program": "The DFT code and BoltzTraP2 26.3.1", "known_error": "In our tests on 28 metals, its plasma frequencies missed the measured ones by 13% in the median and were mostly too high, most of all in the magnets Fe and FeSn, at 1.7 and 2.6 times the measured."}, "notes": ["BoltzTraP2 interpolated the bands from 355 irreducible k-points. The sums over the Fermi surface are at 300 K, without spin–orbit coupling. The plasma frequency is Drude's, unscreened. All electrons are taken to have one mean free path λ, which isn't calculated. Correlations that make electrons heavier are left out.", "These are the figures of the magnetic order that is given, and can change much with that order."], "caution": "The crystal's structure or ground state is in some doubt; see the notes after the results.", "structure": {"cell": {"a": 3.66, "c": 10.929}, "sites": [["Ti", "1a", 0, 0, 0], ["Ni", "1c", 0.5, 0.5, 0], ["Ni", "2e", 0, 0.5, 0.5], ["Ni", "2h", 0.5, 0.5, 0.3298], ["Ni", "4i", 0, 0.5, 0.1567], ["In", "2g", 0, 0, 0.3296]], "relaxed_in": "r²SCAN", "starting_structure": "a calculated one from the Alexandria database"}, "values": {"plasma_frequency_eV": 2.94, "rms_fermi_velocity_1e5_m_per_s": 2.15, "resistivity_times_mean_free_path_1e-16_ohm_m2": 16.1, "lowest_plasma_frequency_eV": 2.63, "highest_plasma_frequency_eV": 3.08, "resistivity_times_mean_free_path_along_best_axis_1e-16_ohm_m2": 14.9, "resistivity_times_mean_free_path_along_worst_axis_1e-16_ohm_m2": 19.1, "spin_polarisation_of_current_percent": 7}, "ground_state": {"method": "r²SCAN", "program": "dft", "energy_above_hull_meV_per_atom": 42, "magnetic_order": "ferromagnetic"}, "notes_on_the_results": {"notes": ["The plasma frequency is 3.08 eV in the ab plane and 2.63 along c, with a root mean square of 2.94.", "The resistivity times λ is 14.9 × 10⁻¹⁶ Ω m² in the ab plane and 19.1 along c, with a harmonic mean of 16.1.", "The mean plasma frequency is 2.15 eV for the majority spin and 2.01 eV for the minority spin, which add in squares. In these sums the two spins have 0.09 and 0.78 states per eV and atom, with root-mean-square velocities of 4.95 and 1.55 × 10⁵ m/s. With one relaxation time, the current's spin polarisation is 7%, in favour of the majority spin.", "The remaining notes are on the crystal's structure and ground state.", "DFT often gives a metal weak moments that the real one lacks, so this one's may not be real."]}, "run_times": {"this_property": ["r²SCAN single point with band energies, 5 runs (12 atoms, 588 k-points, spin-polarised): from 19 s (bands at 60 k-points) to 43 s (bands at 320 k-points) on 16 vCPUs (AMD EPYC), summing to 2.6 min.", "BoltzTraP2, band interpolation and Boltzmann transport, 3 runs (12 atoms): from 6 s (21 bands, 60 irreducible k-points) to 9 s (23 bands, 355 irreducible k-points) on 4 vCPUs (Intel Xeon), summing to 22 s.", "Together these used 43 vCPU-minutes."]}}